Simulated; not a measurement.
{"formula": "Mg2SBr2", "space_group": "R-3m", "property": "refractive index and optical absorption", "method": {"name": "r²SCAN+rVV10 by independent particles, moved to HSE06's gap, without excitons, local fields, phonons or spin–orbit coupling", "program": "dft", "known_error": "In our tests on 54 crystals with direct gaps over 1.2 eV, it missed the refractive index measured below the gap by 3% on average, while Abbe numbers were about a quarter too high, and absorption near the edge was often only half the measured."}, "notes": ["Local fields would lower the index and the absorption most for light polarised perpendicular to its layers. In our tests on four layered semiconductors, that index less the one within the layers was 0.2 to 0.6 too high, so a large birefringence may be half the real one, and a small one many times too small or of the wrong sign.", "The remaining notes are on the crystal's structure and ground state.", "The gap in r²SCAN+rVV10 is typically 20 to 30% too narrow, by our tests."], "caution": "Some of these results are doubtful; see the notes after them.", "values": {"refractive_index_at_long_wavelengths": 1.99, "electronic_permittivity": 3.96, "refractive_index_at_589_nm": 2.04, "refractive_index_at_589_nm_by_polarisation": {"across c": 2.05, "along c": 2.02}, "birefringence_at_long_wavelengths": 0.023, "birefringence_at_589_nm": 0.027, "abbe_number": 30, "onset_of_direct_absorption_at_1_per_μm_eV": 5.25, "onset_above_band_gap_eV": 0.22, "onset_of_direct_absorption_at_10_per_μm_eV": 5.61, "direct_absorption_at_589_nm_per_μm": 0, "efficiency_of_an_ideal_solar_cell_0.5_μm_thick_by_direct_absorption_percent": 0.0}, "structure": {"cell": {"a": 3.749, "c": 27.881}, "sites": [["Mg", "6c", 0, 0, 0.3866], ["S", "3a", 0, 0, 0], ["Br", "6c", 0, 0, 0.2254]], "relaxed_in": "r²SCAN+rVV10", "starting_structure": "a calculated one from the Alexandria database"}, "ground_state": {"method": "r²SCAN+rVV10", "program": "dft", "energy_above_hull_meV_per_atom": 8, "magnetic_order": "none"}, "notes_on_the_results": {"notes": ["Every transition is moved up by 0.32 eV, which makes the least direct gap 5.23 eV, as in HSE06. The band gap in HSE06 is 5.03 eV, and without phonons nothing is absorbed between the two.", "The transition across r²SCAN+rVV10's least direct gap, at Γ, is allowed: its Kane energy 2|p|²/m is 13.97 eV, as a mean over polarisations (15 across c and 11 along c). That is summed over the 3 transitions within about 0.03 eV of the lowest.", "The polarisations' onsets lie close together: their spread, from where one reaches 1 per μm to where all do, is 0.04 eV.", "Up to 12 eV, the mean ε₂, smoothed by 0.1 eV, has peaks of 8.4 at 7.7 eV and 9.4 at 8.6 eV.", "Spin–orbit coupling, which is left out, narrows the band gap by 0.08 eV, and may move the onsets by as much.", "The onsets share the error of HSE06's gap. In our tests on crystals other than halides to which it gave 4 to 6 eV, HSE06 missed 14 measured band gaps by 0.4 eV on average, nearly always too narrow, and 28 edges of absorption by as much, either way.", "The remaining notes are on the crystal's structure and ground state.", "The crystal's relaxation began in space group C2/m with 5 atoms in the primitive cell, and ended within 0.03 Å of the higher symmetry of space group R-3m."]}, "run_times": {"this_property": ["HSE06 single point with band energies (5 atoms, 50 k-points, bands at 5 k-points): 8 s on 16 vCPUs (Intel Xeon).", "r²SCAN+rVV10 single point with independent-particle optics (5 atoms, 180 k-points, 42 bands, k·p interpolation between the k-points): 20 s on 4 vCPUs (AMD EPYC).", "r²SCAN+rVV10 single point with independent-particle optics (5 atoms, 180 k-points, 1 k-point for the optics, 13 empty bands): 9 s on 4 vCPUs (AMD EPYC).", "Together these used 4.1 vCPU-minutes."]}}